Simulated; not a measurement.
{"formula": "ScHf4Ti", "space_group": "C2", "property": "electric field gradients and quadrupole couplings", "method": {"name": "r²SCAN", "program": "dft", "known_error": "In our tests on 74 crystals, 83 quadrupole couplings of various elements lay typically 10% from the measured ones, and within 25% four times in five, though small ones can be far off."}, "notes": ["The gradients are for atoms at rest. Vzz is the tensor's principal value of largest size. A coupling is the size of eQVzz/h, for the isotope's tabulated quadrupole moment Q (Stone, IAEA, INDC(NDS)-0833, 2021). A site's number counts its element's sites in the structure's order.", "Spin–orbit coupling is left out, which can move the gradients at and beside Hf. In our tests it moved some heavy elements' by next to nothing, and Bi's in Bi₂Se₃ by over half."], "caution": "Some of these results are doubtful; see the notes after them.", "structure": {"cell": {"a": 9.546, "b": 5.495, "c": 5.901, "beta": 122.68}, "sites": [["Sc", "2a", 0, 0, 0], ["Hf", "4c", 0.1609, 0.6547, 0.4971], ["Hf", "4c", 0.1729, 0.4909, 0.009], ["Ti", "2b", 0, 0.1716, 0.5]], "relaxed_in": "r²SCAN", "starting_structure": "a calculated one from the Alexandria database"}, "values": {"sites": {"Sc": {"Vzz_1e21_V_per_m2": 2.03, "asymmetry": 0.35, "Vzz_axis": "at 38° to its shortest bond (to Ti)", "isotope": "45Sc", "quadrupole_coupling_size_MHz": 10.8, "highest_NQR_line_MHz": 2.29}, "Hf1": {"Vzz_1e21_V_per_m2": 15.0, "asymmetry": 0.35, "isotope": "177Hf", "quadrupole_coupling_size_MHz": 1219, "highest_NQR_line_MHz": 258}, "Hf2": {"Vzz_1e21_V_per_m2": 7.61, "asymmetry": 0.48, "isotope": "177Hf", "quadrupole_coupling_size_MHz": 620, "highest_NQR_line_MHz": 130}, "Ti": {"Vzz_1e21_V_per_m2": 2.56, "asymmetry": 0.48, "isotope": "49Ti", "quadrupole_coupling_size_MHz": 15.3, "highest_NQR_line_MHz": 3.2}}}, "ground_state": {"method": "r²SCAN", "program": "dft", "energy_above_hull_meV_per_atom": 33, "magnetic_order": "none"}, "notes_on_the_results": {"notes": ["At Hf1, Hf2 and Ti, a coarser mesh of k-points may change the gradient by up to a quarter, or by 0.04 × 10²¹ V/m² where it is small."]}, "run_times": {"this_property": ["r²SCAN single point with electric field gradients, 2 runs (6 atoms): 33 s (1,584 k-points) and 60 s (3,150 k-points) on 16 vCPUs (AMD EPYC)."]}}